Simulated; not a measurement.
{"formula": "CdZn2F6", "space_group": "C2/m", "property": "Bader charges", "method": {"name": "r²SCAN, with Bader's analysis of the density", "program": "our DFT code", "known_error": "In our tests on over 100 crystals, our DFT code's and VASP's mean charges of an element differed by 0.01 e in the median, and by about 0.3 e at most, in perchlorates, where our DFT code's match a calculation with all the electrons."}, "notes": ["A Bader charge is not an oxidation state: in a salt it's usually smaller, and in an alloy it also counts how the atoms share the space.", "Our own script averages the atoms' charges, and gives any maximum of the density on a bond between two like atoms of a non-metal or metalloid to those atoms.", "The remaining notes are on the crystal's structure and ground state.", "The gap of a halide in r²SCAN is typically 25 to 35% too narrow, by our tests."], "structure": {"cell": {"a": 10.231, "b": 3.825, "c": 6.979, "beta": 119.01}, "sites": [["Cd", "2a", 0, 0, 0], ["Zn", "4i", 0.1748, 0, 0.6106], ["F", "4i", 0.014, 0, 0.6938], ["F", "4i", 0.2872, 0, 0.4111], ["F", "4i", 0.3538, 0, 0.9029]], "relaxed_in": "r²SCAN", "starting_structure": "a calculated one from the Alexandria database"}, "values": {"mean_charges_e": {"Cd": 1.54, "Zn": 1.52, "F": -0.76}, "mean_basin_volumes_Å3": {"Cd": 14.8, "Zn": 8.8, "F": 14.5}}, "ground_state": {"method": "r²SCAN", "program": "our DFT code", "energy_above_hull_meV_per_atom": 39, "magnetic_order": "none"}, "run_times": {"this_property": ["Our DFT code, r²SCAN single point with Bader charges (9 atoms, 300 k-points): 19 s on 4 vCPUs (Intel Xeon)."]}}